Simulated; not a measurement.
{"title": "A matched pair for the selective deposition of HfO₂: Hf(NMe₂)₄, with BuCHCH₂ as the inhibitor, on W(110) and on Si₃N₄", "precursor": "Hf(NMe₂)₄ [tetrakis(dimethylamido)hafnium]", "inhibitor": "BuCHCH₂ [1-hexene]", "series": ["Selective deposition: Hf(NMe₂)₄ [tetrakis(dimethylamido)hafnium], after each inhibitor, on two surfaces. The first is bare W(110), and the second is amorphous Si₃N₄ with 4.3 NH₂ and 4.3 NH per nm²"], "method": "Plane-wave PAW DFT, on periodic slabs. Learned potentials quenched any glass and proposed the poses and paths, and r²SCAN+rVV10 refined the lowest, so it gives the structures, bond lengths and charges. The other functionals' energies are single points on those structures, with hybrids only where the slab has a gap. A lower pose or path may exist, and only a few sorts of first reaction were searched. On a layer those were up to three sorts at what is left of the surface, and one attack on the inhibitor.", "known_errors": "Such calculations failed our test of whether they predict a measured selectivity. A kinetic rule, which we fixed beforehand, turned their energies into a call of growth on one surface, on the other, or with no selectivity. It was right for 22 of 50 published cases (44%), where always saying “no selectivity” is right for 25. Of the 25 selective cases it got 6 and had 3 backwards, and it called 9 of the other 25 selective. Where all the functionals agreed it was right for 19 of 38. On 24 further cases it got 11, as does that same guess. This tests the slabs, the energies and that rule together, and says nothing of any one energy's accuracy. The simpler comparisons of rates that are given here weren't tested themselves, and neither they nor the methods' agreement should be read as a forecast of whether or where a film grows. Each surface is one small, ideal patch, which is taken to stay as it is. A rate is that of the most reactive site that was found, however scarce, so a face with few such sites can seem as reactive as one with many. Steps, grain boundaries, dirt, later reactions, the precursor's decomposition in the gas and the growth of nuclei are left out, so a ratio of first steps' rates isn't a film's selectivity. This method's transition states missed our check against measurements: r²SCAN+rVV10 put 18 of 19, mostly of small molecules on silicon and metals, lower against the gas than experiments do, and was off by 0.38 eV on average (76% of their mean size, or 3.7 decades in a rate at 250 °C), and rev-vdW-DF2 by 0.30 eV (59%). A second check judged r²SCAN+rVV10's mean errors by pass marks that we fixed beforehand. Its measurements are mostly of small molecules, and its desorptions mostly of weakly bound ones, near 200 K. The 55 free-energy barriers to desorption from metals were 22% off, mostly too high, which passes, but is no better than guessing one value for all (rev-vdW-DF2 was 30% off, mostly too low, and misses). Without Au and Ag r²SCAN+rVV10's error is 32%, which would miss. The 31 on bare oxides and graphite were 18% off, which passes (rev-vdW-DF2 was 29% off, and misses). The 20 prefactors of desorption were 1.5 decades off, mostly too high, which only just passes, but is no better than guessing one value for all. The 16 free-energy barriers to a first reaction on metals were 26% off, mostly too low, which misses (rev-vdW-DF2 was 26% off, mostly too low, and misses). The 14 free-energy barriers to a layer's decomposition on metals were 51% off, mostly too high, which misses, and is no better than guessing one value for all (rev-vdW-DF2 was 50% off, and misses). The worst was four times too high, in a perfect layer that left its fragments no free site, and 3 more layers gave no value. The 10 chances that a precursor reacts at a collision were 4.2 decades off, too high in 8, which misses, and is no better than guessing one value for all (rev-vdW-DF2 was 4.0 decades off, too high in 8, and misses). About half of those references are our estimates from the dose that saturates a face, whereas the calculation is for its best site. The 12 chances that H₂ or CH₄ reacts at a collision with a metal were 1.6 decades off, too high in 12, which passes (rev-vdW-DF2 was 1.0 decades off, too high in 10, and passes). The 43 full layers' densities were 27% off, which misses. On metals the outcome was right for 42 of 43 molecules that react on heating, and 18 of 27 that leave whole, which misses. Another 5 of its slowest cases hadn't ended. No rate was checked for a precursor of Mo, Ru or Hf, on a native oxide, or for any precursor on a layer. The Si₃N₄ slab isn't in its lowest form. The values here count from the slab as it was prepared, unless they say otherwise.", "definitions": "Energies are electronic ones, in eV, with no zero-point term. A binding energy, a top and a reaction energy count from the surface and the molecule apart, and are negative where they lie lower. A reaction's top is its highest saddle, or what stands in for one, and its products may lie higher still. Its barrier is that top above the whole molecule's bound state, as it's given. No barrier was searched between that state and the gas or a path's start, so the desorption barrier is taken as the binding's size. A reaction's values are those of the site where its path was followed, and its product may lie lower at another. A table of the fastest reaction's rates takes each method's own fastest at each temperature. But on a layer each reaction's way in from the gas was followed too, and gives the top where it's the harder step. A star marks what is bound to the surface, and ·H a molecule or ligand that has taken up a hydrogen.", "rates": {"about": "Rates are by transition-state theory, from each named method's energies on r²SCAN+rVV10's structures, with a value for each temperature. The spread is the range of the methods' logarithms. rev-vdW-DF2 and optB88-vdW are close kin, so their agreement shows little. Gases are ideal, with their translation, rigid rotation, symmetry number and spin. Calculated vibrations are r²SCAN+rVV10's harmonic ones, of the whole molecule and of the surface's light atoms that it engages. A small imaginary one counts as real, and any under 50 cm⁻¹ is raised to that. Estimated vibrations come from a rule of ours, which turns a gas's rigid motions into soft vibrations and is fitted to calculated ones, so their prefactors are only typical ones. On 919 calculated states, most of them outside that fit, it misses the free energy's thermal part by 12% on average (about 13-fold in a rate at 280 °C), and by far more with bulky ligands, so it's shifted to match a like calculated state where there is one. For a bulky precursor that is bonded or reacting on an insulator's layer, that shift instead comes from fits of ours to how tightly its structure is held, made on about 4,000 calculated states. With each face left out in turn, they miss those states' thermal part by 5% on average (about threefold in a rate at 250 °C). They're less sure in the most crowded states, and at a top that is no saddle. On a conductor's layer the same fits are used, and are less sure, since they were made on insulators. They're corrected there by half of their mean miss on the clean face, for that precursor or else for others. Every site is taken to cover 0.2 nm², to match the calculated one, to ignore its neighbours and to trap each molecule that strikes it while it's empty. Desorption follows from that by detailed balance. “At once” marks a constant over kT/h, about 10¹³ s⁻¹, where this theory fails and no spread is given. A reaction's rate is how fast an unreacted site is converted for good, if that were its only reaction. A product can fall back until its by-product leaves, or until a further step uses it up, which is assumed to take a second. Only the time that a site spends unreacted is counted, so a rate can exceed that step's. An H atom that splits off an arriving molecule on a metal is assumed not to return. The rate includes the wait for a molecule, so it can't exceed the collisions, and methods that all reach that limit may still differ on the barrier. Tunnelling, other conformers and a weakly bound molecule's free gliding are left out, so the spread isn't the whole error. These are single steps on an ideal face, and not rates of growth.", "celsius": [150, 250, 350], "pressures_Pa": {"precursor": 10, "inhibitor": 100}}, "surfaces": {"W(110)": {"is": "bare W(110)", "work_function_eV": {"r²SCAN+rVV10": 4.99}}, "Si₃N₄": {"is": "amorphous Si₃N₄ with 4.3 NH₂ and 4.3 NH per nm²", "note": "This is one patch of 1.2 nm² of one glass, whose sites differ from each other and from other patches'. Its top has tetrahedra that share an edge, which may be unusually reactive.", "slab's_band_edges_from_the_vacuum_eV": {"r²SCAN+rVV10": {"highest_filled": -4.53, "lowest_empty": -0.76}, "HSE06-D3(BJ)": {"highest_filled": -5.15, "lowest_empty": -0.75}}}}, "precursor_on_the_clean_surfaces": {"W(110)": {"cell": "1.13 nm², 64 atoms before the gas, 3×3 k-points and 510 eV", "whole_molecule": {"held_by": "3 bonds between its Hf and the face's W and 3 bonds between its N and the face's W", "shortest_distances_Å": {"its Hf to the face's W": 2.97, "its N to the face's W": 2.3}, "its_most_stretched_bond": "Hf–N, by 7%", "bader_charge_of_the_bound_molecule_e": -0.37, "binding_energy_eV": {"r²SCAN+rVV10": -4.02, "rev-vdW-DF2": -3.41, "optB88-vdW": -3.36, "spread": "0.66 eV (16%)"}, "vibrations": "calculated", "desorption": {"log10_prefactor_per_second_at_250_C": 23.8, "log10_rate_constant_per_second": {"r²SCAN+rVV10": [-23.7, -14.6, -8.5], "rev-vdW-DF2": [-16.6, -8.8, -3.6], "optB88-vdW": [-15.9, -8.3, -3.2], "spread": [7.8, 6.3, 5.3]}}}, "fastest_reaction_by_r²SCAN+rVV10_at_250_C": {"equation": "Hf(NMe₂)₄ → C₈H₂₃HfN₄* + H*, by C–H scission", "sort": "scission of one of its C–H bonds", "lengths_at_its_top_Å": {"C–H, parting": 1.48}, "bader_charge_of_the_gas's_atoms_at_its_end_e": -1.24, "barrier_eV": {"r²SCAN+rVV10": 0.4, "rev-vdW-DF2": 0.37, "optB88-vdW": 0.44, "spread": "0.07 eV (18%)"}, "top_eV": {"r²SCAN+rVV10": -3.62, "rev-vdW-DF2": -3.04, "optB88-vdW": -2.92, "spread": "0.70 eV (19%)"}, "reaction_energy_eV": {"r²SCAN+rVV10": -4.89, "rev-vdW-DF2": -4.13, "optB88-vdW": -3.96, "spread": "0.93 eV (19%)"}, "vibrations": "calculated", "log10_prefactor_per_second_at_250_C": 13.2}, "log10_rate_of_the_fastest_reaction_per_site_per_second": {"r²SCAN+rVV10": [4.1, 4.1, 4.0], "rev-vdW-DF2": [4.1, 4.1, 4.0], "optB88-vdW": [4.1, 4.1, 4.0], "spread": [0.0, 0.0, 0.0]}, "other_reactions": [{"equation": "Hf(NMe₂)₄ → Hf(NMe₂)₃* + NMe₂*", "doubts": ["Some of these results are doubtful; see the notes after them."], "r²SCAN+rVV10": {"reaction_energy_eV": -4.24}, "notes_on_the_results": {"doubts": ["At 250 °C its product mostly falls back.", "One of its bonds parts where no saddle was located, so its saddle is that of another stage."]}}]}, "Si₃N₄": {"cell": "1.16 nm², 105 atoms before the gas, 1×1 k-points and 510 eV", "doubts": ["Some of these results are doubtful; see the notes after them."], "whole_molecule": {"held_by": "1 bond between its N and the face's Si and 2 bonds between its Hf and the face's N", "shortest_distances_Å": {"its N to the face's Si": 1.94, "its Hf to the face's N": 2.43}, "its_most_stretched_bond": "Hf–N, by 20%", "bader_charge_of_the_bound_molecule_e": -0.08, "binding_energy_eV": {"r²SCAN+rVV10": -1.25, "rev-vdW-DF2": -0.98, "optB88-vdW": -1.29, "HSE06-D3(BJ)": -1.34, "ωB97M-V": -1.46, "spread": "0.48 eV (38%)"}, "vibrations": "calculated", "desorption": {"log10_prefactor_per_second_at_250_C": 23.6, "log10_rate_constant_per_second": {"r²SCAN+rVV10": [10.5, 13.0, "at once"], "rev-vdW-DF2": ["at once", "at once", "at once"], "optB88-vdW": [9.9, 12.6, "at once"], "HSE06-D3(BJ)": [9.3, 12.1, "at once"], "ωB97M-V": [7.9, 10.9, 13.0]}}}, "fastest_reaction_by_r²SCAN+rVV10_at_250_C": {"equation": "N–H* + Hf(NMe₂)₄ → N–Hf(NMe₂)₃* + HNMe₂", "doubts": ["Some of these results are doubtful; see the notes after them."], "sort": "exchange of its NMe₂ with the face's N–H", "lengths_at_its_top_Å": {"N–H, parting": 1.32, "H–N, forming": 1.27, "Hf–N, forming": 2.56}, "barrier_eV": {"r²SCAN+rVV10": 0.34, "rev-vdW-DF2": 0.35, "optB88-vdW": 0.35, "HSE06-D3(BJ)": 0.41, "ωB97M-V": 0.47, "spread": "0.13 eV (38%)"}, "top_eV": {"r²SCAN+rVV10": -0.91, "rev-vdW-DF2": -0.63, "optB88-vdW": -0.94, "HSE06-D3(BJ)": -0.93, "ωB97M-V": -0.99, "spread": "0.36 eV (40%)"}, "reaction_energy_with_the_by_product_in_the_gas_eV": {"r²SCAN+rVV10": -0.33, "rev-vdW-DF2": -0.21, "optB88-vdW": -0.4, "HSE06-D3(BJ)": -0.52, "ωB97M-V": -0.39, "spread": "0.31 eV (94%)"}, "the_same_with_the_product_settled_to_a_lower_form_which_the_rates_do_not_use_eV": {"r²SCAN+rVV10": -1.11, "rev-vdW-DF2": -0.92, "optB88-vdW": -1.14, "HSE06-D3(BJ)": -1.28, "ωB97M-V": -1.27, "spread": "0.36 eV (32%)"}, "desorption_barrier_of_the_by_product_eV": {"r²SCAN+rVV10": 0.65, "rev-vdW-DF2": 0.51, "optB88-vdW": 0.64, "HSE06-D3(BJ)": 0.53, "ωB97M-V": 0.73, "spread": "0.22 eV (34%)"}, "vibrations": "calculated", "log10_prefactor_per_second_at_250_C": 13.1, "notes_on_the_results": {"doubts": ["A neighbouring proton served, and at the path's end its group hasn't got the reacting group's own in return.", "On its path the molecule comes near its periodic image, so the values include that contact."]}}, "log10_rate_of_the_fastest_reaction_per_site_per_second": {"r²SCAN+rVV10": [3.3, 1.8, 0.5], "rev-vdW-DF2": [0.6, -0.8, -1.7], "optB88-vdW": [3.8, 2.1, 0.8], "HSE06-D3(BJ)": [3.8, 2.1, 0.7], "ωB97M-V": [3.9, 2.6, 1.1], "spread": [3.3, 3.4, 2.8]}, "other_reactions": [{"equation": "Hf(NMe₂)₄ → HfC₈H₂₄N₄*, with new covalent bonds, with further changes of bonds", "doubts": ["Some of these results are doubtful; see the notes after them."], "r²SCAN+rVV10": {"reaction_energy_eV": -2.14}, "notes_on_the_results": {"doubts": ["Bonds other than its own changed too, and the energies include that.", "Its reaction energy is that of a lower form of the product, to which no way was calculated."]}}], "notes_on_the_results": {"doubts": ["The bound molecule has a bond far longer than in the gas (Hf–N, by 20%), so it's only loosely called whole."]}}}, "inhibitor_on_the_clean_surfaces": {"W(110)": {"cell": "1.13 nm², 64 atoms before the gas, 3×3 k-points and 510 eV", "whole_molecule": {"held_by": "5 bonds between its C and the face's W and 1 bond between its H and the face's W", "shortest_distances_Å": {"its C to the face's W": 2.17, "its H to the face's W": 2.0}, "its_most_stretched_bond": "C–C, by 14%", "bader_charge_of_the_bound_molecule_e": -0.92, "binding_energy_eV": {"r²SCAN+rVV10": -2.5, "rev-vdW-DF2": -2.09, "optB88-vdW": -1.96, "spread": "0.54 eV (22%)"}, "vibrations": "calculated", "desorption": {"log10_prefactor_per_second_at_250_C": 19.2, "log10_rate_constant_per_second": {"r²SCAN+rVV10": [-11.3, -5.4, -1.5], "rev-vdW-DF2": [-6.4, -1.5, 1.8], "optB88-vdW": [-4.8, -0.2, 2.9], "spread": [6.5, 5.2, 4.4]}}}, "fastest_reaction_by_r²SCAN+rVV10_at_250_C": {"equation": "BuCHCH₂ → C₆H₁₁* + H*, by C–H scission", "doubts": ["Some of these results are doubtful; see the notes after them."], "sort": "scission of one of its C–H bonds", "lengths_at_its_top_Å": {"C–H, parting": 1.55}, "bader_charge_of_the_gas's_atoms_at_its_end_e": -1.48, "barrier_eV": {"r²SCAN+rVV10": 0.28, "rev-vdW-DF2": 0.28, "optB88-vdW": 0.35, "spread": "0.07 eV (25%)"}, "top_eV": {"r²SCAN+rVV10": -2.22, "rev-vdW-DF2": -1.81, "optB88-vdW": -1.61, "spread": "0.61 eV (27%)"}, "reaction_energy_eV": {"r²SCAN+rVV10": -2.88, "rev-vdW-DF2": -2.4, "optB88-vdW": -2.2, "spread": "0.68 eV (24%)"}, "vibrations": "calculated", "log10_prefactor_per_second_at_250_C": 13.1, "notes_on_the_results": {"doubts": ["By r²SCAN+rVV10 at 250 °C its H could return within a second, so its rate holds only if that H is carried off."]}}, "log10_rate_of_the_fastest_reaction_per_site_per_second": {"r²SCAN+rVV10": [5.4, 5.4, 5.4], "rev-vdW-DF2": [5.4, 5.4, 5.4], "optB88-vdW": [5.4, 5.4, 5.4], "spread": [0.0, 0.0, 0.0]}}, "Si₃N₄": {"cell": "1.16 nm², 105 atoms before the gas, 1×1 k-points and 510 eV", "whole_molecule": {"held_by": "no bond or hydrogen bond, going by distances", "shortest_distances_Å": {"its H to the face's N": 2.58}, "bader_charge_of_the_bound_molecule_e": -0.01, "binding_energy_eV": {"r²SCAN+rVV10": -0.65, "rev-vdW-DF2": -0.61, "optB88-vdW": -0.8, "HSE06-D3(BJ)": -0.79, "ωB97M-V": -0.72, "spread": "0.19 eV (29%)"}, "vibrations": "calculated", "desorption": {"log10_prefactor_per_second_at_250_C": 16.8, "log10_rate_constant_per_second": {"r²SCAN+rVV10": [10.3, 11.6, 12.4], "rev-vdW-DF2": [10.8, 12.0, 12.7], "optB88-vdW": [8.5, 10.1, 11.1], "HSE06-D3(BJ)": [8.7, 10.2, 11.3], "ωB97M-V": [9.5, 10.9, 11.8], "spread": [2.3, 1.9, 1.6]}}}, "fastest_reaction_by_r²SCAN+rVV10_at_250_C": {"equation": "N–H* + BuCHCH₂ → N–(BuCHCH₂·H)*", "sort": "addition of the face's N–H across its C=C bond", "lengths_at_its_top_Å": {"N–H, parting": 1.28, "H–C, forming": 1.43, "C–N, forming": 1.91}, "bader_charge_of_the_gas's_atoms_at_its_end_e": 0.41, "barrier_eV": {"r²SCAN+rVV10": 2.04, "rev-vdW-DF2": 1.97, "optB88-vdW": 2.07, "HSE06-D3(BJ)": 2.27, "ωB97M-V": 2.42, "spread": "0.45 eV (22%)"}, "top_eV": {"r²SCAN+rVV10": 1.39, "rev-vdW-DF2": 1.36, "optB88-vdW": 1.26, "HSE06-D3(BJ)": 1.48, "ωB97M-V": 1.7, "spread": "0.44 eV (32%)"}, "reaction_energy_eV": {"r²SCAN+rVV10": -1.08, "rev-vdW-DF2": -0.96, "optB88-vdW": -1.1, "HSE06-D3(BJ)": -1.18, "ωB97M-V": -1.12, "spread": "0.22 eV (20%)"}, "vibrations": "calculated", "log10_prefactor_per_second_at_250_C": 10.4}, "log10_rate_of_the_fastest_reaction_per_site_per_second": {"r²SCAN+rVV10": [-17.5, -14.4, -12.3], "rev-vdW-DF2": [-17.2, -14.1, -12.0], "optB88-vdW": [-16.0, -13.2, -11.2], "HSE06-D3(BJ)": [-18.7, -15.3, -13.0], "ωB97M-V": [-21.3, -17.4, -14.8], "spread": [5.3, 4.2, 3.6]}}}, "inhibitor_layers": {"W(110)": {"form": "a layer of C₆H₁₁ from BuCHCH₂, held by C–W bonds (BuCHCH₂ → C₆H₁₁* + ½ H₂)", "molecules_in_the_cell": 5, "molecules_per_nm2": 3.4, "height_Å": 6.2, "bonds_to_the_face": {"C–W": {"for_each_molecule": 5.0, "mean_Å": 2.35}}, "share_of_the_face_hidden_from_above": 0.97, "widest_opening_from_above_Å": 0.7, "widest_opening_with_one_missing_Å": 3.0, "energy_of_adding_the_first_eV": {"r²SCAN+rVV10": -2.25, "rev-vdW-DF2": -1.9, "optB88-vdW": -1.7, "spread": "0.55 eV (24%)"}}, "Si₃N₄": {"no_layer": "No layer was built, since by r²SCAN+rVV10 the whole molecule leaves within a second even at 100 °C, and no reaction that was found would leave a lasting product within an hour at 1 kPa and up to 400 °C."}}, "precursor_on_a_full_layer": {"W(110)": {"cell": "1.48 nm², with 169 atoms in the slab and its layer, 2×2 k-points and a cutoff of 510 eV", "not_searched": ["No attack on the inhibitor was searched, since none of the usual sorts suits it and this precursor."], "whole_molecule": {"held_by": "no bond or hydrogen bond, going by distances", "shortest_distances_Å": {"its N to an inhibitor's H": 2.54}, "height_of_its_Hf_above_the_undisturbed_layer's_highest_heavy_atom_Å": 1.0, "bader_charge_of_the_bound_molecule_e": 0.02, "binding_energy_eV": {"r²SCAN+rVV10": -0.88, "rev-vdW-DF2": -0.78, "optB88-vdW": -1.14, "spread": "0.36 eV (41%)"}, "vibrations": "estimated", "desorption": {"log10_prefactor_per_second_at_250_C": 19.1, "log10_rate_constant_per_second": {"r²SCAN+rVV10": [9.9, 11.7, 12.9], "rev-vdW-DF2": [11.2, 12.7, "at once"], "optB88-vdW": [6.8, 9.2, 10.8], "spread": [4.4, 3.5, null]}}}, "fastest_reaction_by_r²SCAN+rVV10_at_250_C": {"equation": "Hf(NMe₂)₄ → C₈H₂₃HfN₄* + H*, by C–H scission", "doubts": ["Some of these results are doubtful; see the notes after them."], "sort": "scission of one of its C–H bonds", "lengths_at_its_top_Å": {"C–H, parting": 1.63}, "barrier_eV": {"r²SCAN+rVV10": 1.61, "rev-vdW-DF2": 1.69, "optB88-vdW": 1.68, "spread": "0.08 eV (5%)"}, "top_eV": {"r²SCAN+rVV10": 0.73, "rev-vdW-DF2": 0.91, "optB88-vdW": 0.54, "spread": "0.37 eV (51%)"}, "reaction_energy_eV": {"r²SCAN+rVV10": -0.15, "rev-vdW-DF2": 0.11, "optB88-vdW": -0.33, "spread": "0.44 eV (293%)"}, "vibrations": "estimated", "log10_prefactor_per_second_at_250_C": 10.6, "notes_on_the_results": {"doubts": ["By r²SCAN+rVV10 at 250 °C its H could return within a second, so its rate holds only if that H is carried off.", "The search moved inhibitors by up to 3.4 Å across the face, and the energies include that. No barrier to those moves was calculated, so the layer may block more than this shows."]}}, "log10_rate_of_the_fastest_reaction_per_site_per_second": {"r²SCAN+rVV10": [-11.9, -10.5, -9.5], "rev-vdW-DF2": [-14.1, -12.3, -11.1], "optB88-vdW": [-9.6, -8.7, -8.0], "spread": [4.5, 3.6, 3.1]}}}, "precursor_on_a_layer_with_one_molecule_missing": {"W(110)": {"cell": "1.48 nm², with 152 atoms in the slab and its layer, 2×2 k-points and a cutoff of 510 eV", "not_searched": ["No attack on the inhibitor was searched, since none of the usual sorts suits it and this precursor."], "whole_molecule": {"held_by": "no bond or hydrogen bond, going by distances", "shortest_distances_Å": {"its H to the face's W": 2.58}, "height_of_its_Hf_above_the_undisturbed_layer's_highest_heavy_atom_Å": 0.8, "bader_charge_of_the_bound_molecule_e": -0.02, "binding_energy_eV": {"r²SCAN+rVV10": -0.94, "rev-vdW-DF2": -0.79, "optB88-vdW": -1.16, "spread": "0.37 eV (39%)"}, "vibrations": "estimated", "desorption": {"log10_prefactor_per_second_at_250_C": 19.1, "log10_rate_constant_per_second": {"r²SCAN+rVV10": [9.2, 11.1, 12.4], "rev-vdW-DF2": [11.0, 12.6, "at once"], "optB88-vdW": [6.7, 9.1, 10.7], "spread": [4.3, 3.5, null]}}}, "fastest_reaction_by_r²SCAN+rVV10_at_250_C": {"equation": "Hf(NMe₂)₄ → C₈H₂₃HfN₄* + H*, by C–H scission", "doubts": ["Some of these results are doubtful; see the notes after them."], "sort": "scission of one of its C–H bonds", "lengths_at_its_top_Å": {"C–H, parting": 1.69}, "barrier_eV": {"r²SCAN+rVV10": 0.92, "rev-vdW-DF2": 0.97, "optB88-vdW": 1.08, "spread": "0.16 eV (17%)"}, "top_eV": {"r²SCAN+rVV10": -0.02, "rev-vdW-DF2": 0.18, "optB88-vdW": -0.08, "spread": "0.26 eV"}, "reaction_energy_eV": {"r²SCAN+rVV10": -0.72, "rev-vdW-DF2": -0.43, "optB88-vdW": -0.75, "spread": "0.32 eV (44%)"}, "vibrations": "estimated", "log10_prefactor_per_second_at_250_C": 11.0, "notes_on_the_results": {"doubts": ["By r²SCAN+rVV10 at 250 °C its H could return within a second, so its rate holds only if that H is carried off."]}}, "log10_rate_of_the_fastest_reaction_per_site_per_second": {"r²SCAN+rVV10": [-2.7, -3.0, -3.2], "rev-vdW-DF2": [-5.1, -4.9, -4.8], "optB88-vdW": [-2.0, -2.5, -2.7], "spread": [3.1, 2.4, 2.1]}, "other_reactions": [{"equation": "Hf(NMe₂)₄ → Hf(NMe₂)₃* + NMe₂*", "r²SCAN+rVV10": {"reaction_energy_eV": 0.79}, "notes_on_the_results": {"doubts": ["At 250 °C its product mostly falls back."]}}]}}, "comparison": {"about": "These are calculated steps on ideal slabs, and no forecast of whether or where a film grows, even where the methods agree. A rule that we built on such steps called 22 of 50 published cases of selective deposition rightly (44%), where always saying “no selectivity” gets 25. What follows comes from the same states as the rates above. The precursor's uptake is how often an empty site gains it for at least a second. Where the bound molecule stays that long, every collision is assumed to count, less any that a calculated saddle before that state turns back. Otherwise it's the collisions times the chance of its likeliest reaction that leaves its central atom there. It has a range where a product can fall back or carry that atom off, or where the whole molecule, if it ignored its neighbours, would fill most sites but leaves within a second, as the further step that uses that state up takes a second or no time. Where r²SCAN+rVV10 has a by-product leave within that second, its calculated exit is the further step, and gives no range. By our own criterion the inhibitor stays where a lone molecule takes the layer's form within 100 s at 100 Pa, and then can't return to the gas within a second. A form that loses an H to a metal, or an acidic one to a bare metallic nitride's N or a metal's adsorbed O (whose hop to the metal is assumed), stays instead unless it's over 0.2 eV uphill in free energy, with that H adsorbed or gone as H₂ at 0.1 Pa, and always where we lack the H's energy. The layer is then taken to be complete, unless heat removes one of its molecules, or takes one over the top of a scission on a metal (other than a β hydrogen's), within a second, which may only thin it, and the precursor then has no rate. Nor has it where a form that wouldn't last crosses such a top, or loses one of two fragments other than H, sooner than it returns to the gas. Otherwise, where no form stays the surface is taken to be clean, though a few molecules may still break there, and where only another form does, whose layer wasn't calculated, the precursor has no rate. A layer is full by our own cut-off on what a further molecule gains, and a missing molecule's site is as it was before the inhibitor came. Further bonds, cross-links and reactions of a molecule's leftover ligands are left out, and only a few sorts of loss were searched. A form that has given off a by-product is assumed not to return, though on a hydroxylated oxide it might, by taking a neighbouring OH's proton.", "the_inhibitor's_fate": {"W(110)": {"note": "These leave out its decomposition, which has no calculated rate.", "r²SCAN+rVV10": ["stays unless it decomposes", "stays unless it decomposes", "stays but may not fill its layer"], "rev-vdW-DF2": ["stays unless it decomposes", "stays but may not fill its layer", "stays but may not fill its layer"], "optB88-vdW": ["stays unless it decomposes", "stays unless it decomposes", "stays but may not fill its layer"]}, "Si₃N₄": {"r²SCAN+rVV10": ["reacts too slowly to stay", "reacts too slowly to stay", "reacts too slowly to stay"], "rev-vdW-DF2": ["reacts too slowly to stay", "reacts too slowly to stay", "reacts too slowly to stay"], "optB88-vdW": ["reacts too slowly to stay", "reacts too slowly to stay", "reacts too slowly to stay"], "HSE06-D3(BJ)": ["reacts too slowly to stay", "reacts too slowly to stay", "reacts too slowly to stay"], "ωB97M-V": ["reacts too slowly to stay", "reacts too slowly to stay", "reacts too slowly to stay"]}}, "log10_of_the_precursor's_uptake_on_W(110)_over_that_on_Si₃N₄": {"without the inhibitor": {"r²SCAN+rVV10": [0.8, 2.3, 3.5], "rev-vdW-DF2": [3.5, 4.9, 5.8], "optB88-vdW": [0.3, 1.9, 3.3], "spread": [3.2, 3.0, 2.5]}}, "at_250_C": {"the inhibitor": "By r²SCAN+rVV10, on W(110) the inhibitor stays unless it decomposes, and on Si₃N₄ it reacts too slowly to stay. On W(110) no rate is given for the layer's loss by heat or H₂O.", "without the inhibitor": "By r²SCAN+rVV10, on W(110) the precursor binds by 4.0 eV and stays, and is assumed to be taken up at every collision, which is an upper limit, as any barrier on its way in is left out. On Si₃N₄ the precursor is taken up by reacting (N–H* + Hf(NMe₂)₄ → N–Hf(NMe₂)₃* + HNMe₂), at about 10^2 s⁻¹. Its calculated uptake is at least tenfold faster on W(110) by all 3 methods. It's over 1 s⁻¹ on both by r²SCAN+rVV10 and optB88-vdW."}}, "run_times": {"about": "Measured hours of all the calculations that this pair draws on, most of which other records share. A card is a GPU.", "programs": ["dft", "dft", "PET-MAD-S 1.6.0", "simple-dftd3 1.7"], "r²SCAN+rVV10": {"core_hours": 968.4}, "rev-vdW-DF2": {"core_hours": 113.25}, "optB88-vdW": {"core_hours": 112.19}, "HSE06-D3(BJ)": {"core_hours": 4.36, "card_hours": 0.05}, "ωB97M-V": {"core_hours": 12.6, "card_hours": 0.1}, "searches, and other runs": {"core_hours": 342.25, "card_hours": 0.2}}}